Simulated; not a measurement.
{"formula": "Sr5N2S2", "space_group": "C2/m", "property": "dielectric response", "method": {"name": "r²SCAN perturbation theory for the field, and r²SCAN+rVV10 finite displacements for the vibrations, at 0 K", "program": "dft", "known_error": "In our tests against measurements, in r²SCAN, electronic permittivities of main-group and closed-shell compounds were typically 4% too high (65 crystals), and static ones under 20 were 4% off (85, mostly measured at room temperature)."}, "notes": ["In our tests on crystals that have gaps under 1.5 eV and no Pb or Bi, the electronic permittivity was up to 40% off.", "The indices and the reflectance, at normal incidence, hold well below the gap and above the vibrations, and the polarisability is by Clausius and Mossotti's relation. A single permittivity is a mean over directions, and the single index and the reflectance follow from the mean electronic permittivity. The principal indices are listed lowest first, and the birefringence is their spread.", "Tensors have x along a and y in the plane of a and b, and a Born tensor is that of the atom at its site's listed position, with a row for each direction of the field. An element's sites are numbered in the structure's order.", "The listed frequencies are harmonic, at Γ and transverse, with each degenerate set given once. Stability away from Γ wasn't calculated."], "caution": "Some of these results are doubtful; see the notes after them.", "structure": {"cell": {"a": 13.908, "b": 4.908, "c": 8.007, "beta": 125.07}, "sites": [["Sr", "2a", 0, 0, 0], ["Sr", "4i", 0.1209, 0, 0.7383], ["Sr", "4i", 0.3529, 0, 0.6222], ["N", "4i", 0.1115, 0, 0.4177], ["S", "4i", 0.3787, 0, 0.0332]], "relaxed_in": "r²SCAN+rVV10", "starting_structure": "a calculated one from the Alexandria database"}, "values": {"static_permittivity": 15.1, "electronic_permittivity": 5.15, "ionic_permittivity": 9.99, "refractive_index": 2.27, "principal_refractive_indices": [2.233, 2.281, 2.295], "birefringence": 0.062, "reflectance_below_the_gap": 0.151, "electronic_polarisability_Å3_per_formula_unit": 31.0, "static_permittivity_tensor": [[13.7, 0, 0.2], [0, 11.4, 0], [0.2, 0, 20.3]], "electronic_permittivity_tensor": [[5.08, 0, -0.13], [0, 5.2, 0], [-0.13, 0, 5.18]], "born_charges_e": [{"site": "Sr1", "mean": 2.48, "tensor": [[1.97, 0, -0.49], [0, 2.83, 0], [-0.5, 0, 2.65]]}, {"site": "Sr2", "mean": 2.11, "tensor": [[2.47, 0, 0], [0, 1.67, 0], [-0.04, 0, 2.17]]}, {"site": "Sr3", "mean": 2.11, "tensor": [[1.94, 0, 0.34], [0, 2.34, 0], [0.27, 0, 2.03]]}, {"site": "N", "mean": -3.14, "tensor": [[-3.04, 0, -0.04], [0, -3.12, 0], [-0.02, 0, -3.26]]}, {"site": "S", "mean": -2.31, "tensor": [[-2.35, 0, -0.06], [0, -2.31, 0], [0.04, 0, -2.28]]}], "infrared_active_frequencies_cm-1": [69, 101, 105, 133, 138, 163, 188, 199, 202, 267, 325, 345], "permittivity_that_each_adds": [2.07, 0.15, 0.11, 0.24, 0.0, 1.44, 0.23, 0.94, 2.22, 0.83, 1.03, 0.73], "other_optical_frequencies_cm-1": [88, 96, 120, 139, 162, 177, 187, 204, 247, 297, 324, 386], "highest_polar_longitudinal_frequency_cm-1": 430}, "ground_state": {"method": "r²SCAN+rVV10", "program": "dft", "energy_above_hull_meV_per_atom": 65, "magnetic_order": "none"}, "notes_on_the_results": {"notes": ["The least direct gap is only 1.17 eV in r²SCAN+rVV10, whose gaps are usually too narrow, so the electronic permittivity and the figures that grow with it may be too large. In our tests r²SCAN's ε∞ was 7% above measurement in GaAs, but 29% in Cu₂O, whose band edge has d states.", "Of the 9.99 that the ions add to the mean permittivity, 2.22 comes from the vibration at 202 cm⁻¹ (kinetic energy 61% S, 24% Sr and 15% N), 2.07 from that at 69 cm⁻¹ (94% Sr) and 1.44 from that at 163 cm⁻¹ (75% S and 17% Sr). The polar vibrations' mean frequency, weighted by what each adds and taken over inverse squares, is 125 cm⁻¹.", "The lowest optical vibration's kinetic energy is 94% Sr, and the highest one's 95% N.", "The structure's symmetry forbids piezoelectricity.", "The remaining notes are on the crystal's structure and ground state.", "At its size, the gap in r²SCAN+rVV10 is typically 20 to 40% too narrow, by our tests, and can be under half the real one."]}, "run_times": {"this_property": ["r²SCAN+rVV10 finite-difference Γ-point phonons with their ground state (9 atoms, 108 k-points): 76 s on 16 vCPUs (Intel Xeon).", "r²SCAN DFPT permittivity and Born charges with their ground state (9 atoms, 108 k-points, further k-points of its own for the field's response): 46 s on 16 vCPUs (Intel Xeon).", "Together these used 33 vCPU-minutes."]}}